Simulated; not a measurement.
{"formula": "TlAgCu2Br4", "space_group": "I222", "property": "refractive index and optical absorption", "method": {"name": "r²SCAN+rVV10 by independent particles, moved to HSE06's gap, without excitons, local fields, phonons or spin–orbit coupling", "program": "dft", "known_error": "In our tests on 54 crystals with direct gaps over 1.2 eV, it missed the refractive index measured below the gap by 3% on average, while Abbe numbers were about a quarter too high, and absorption near the edge was often only half the measured."}, "notes": ["If p, d or f levels of Tl form a band edge, spin–orbit coupling mixes them, which can brighten a weak or forbidden transition, though not one that parity forbids.", "The onsets share the error of HSE06's gap. In our tests on ten halides of Tl or Pb, HSE06 without spin–orbit coupling missed the measured gap by 0.3 eV on average, either way.", "In our tests on five halides of Tl or Pb, HSE06's gap with the coupling was 0.4 to 1.0 eV narrower than the measured one.", "Coordinates of k are in the reciprocal axes of the conventional cell.", "The remaining notes are on the crystal's structure and ground state.", "r²SCAN binds monovalent Cu in halides too weakly against divalent Cu and the metal, by 0.3 to 0.5 eV for each Cu atom in our tests against measurement. So it makes the real CuCl, CuBr and CuI unstable, and halides with less Cu too stable.", "r²SCAN+rVV10 puts Cu's and Ag's filled d levels too high, so such a compound's gap is typically 1 to 2 eV too narrow, and can close.", "With spin–orbit coupling a gap in r²SCAN+rVV10 is usually too narrow, so it needn't be nearer the real one than the gap without."], "caution": "Some of these results are doubtful; see the notes after them.", "structure": {"cell": {"a": 7.019, "b": 7.849, "c": 7.921}, "sites": [["Tl", "2a", 0, 0, 0], ["Ag", "2c", 0, 0, 0.5], ["Cu", "4j", 0, 0.5, 0.1603], ["Br", "8k", 0.248, 0.3155, 0.8147]], "relaxed_in": "r²SCAN+rVV10", "starting_structure": "a calculated one from the Alexandria database"}, "values": {"refractive_index_at_long_wavelengths": 2.11, "electronic_permittivity": 4.46, "refractive_index_at_589_nm": 2.2, "refractive_index_at_589_nm_by_polarisation": {"along a": 2.23, "along b": 2.19, "along c": 2.17}, "birefringence_at_long_wavelengths": 0.06, "birefringence_at_589_nm": 0.054, "abbe_number": 17, "onset_of_direct_absorption_at_1_per_μm_eV": 3.78, "onset_above_band_gap_eV": 0.46, "onset_of_direct_absorption_at_10_per_μm_eV": 3.99, "direct_absorption_at_589_nm_per_μm": 0, "efficiency_of_an_ideal_solar_cell_0.5_μm_thick_by_direct_absorption_percent": 0.3}, "ground_state": {"method": "r²SCAN+rVV10", "program": "dft", "energy_above_hull_meV_per_atom": 57, "magnetic_order": "none"}, "notes_on_the_results": {"notes": ["Every transition is moved up by 0.93 eV, which makes the least direct gap 3.67 eV, as in HSE06. The band gap in HSE06 is 3.32 eV, and without phonons nothing is absorbed between the two.", "The transition across r²SCAN+rVV10's least direct gap, at a point near k = (0.83, 0, 0), is weak: its Kane energy 2|p|²/m is 0.14 eV, as a mean over polarisations (0.43 along a, 0.00 along b and 0.00 along c). The first transition at that point whose mean Kane energy is 1 eV or more lies 0.65 eV higher.", "The polarisations' onsets lie close together: their spread, from where one reaches 1 per μm to where all do, is 0.03 eV.", "Up to 11 eV, the mean ε₂, smoothed by 0.1 eV, has 5 peaks, of which the lowest in energy and the most prominent are 2.4 at 4.1 eV, 4.4 at 4.8 eV, 5.2 at 6.0 eV and 6.3 at 7.5 eV.", "Spin–orbit coupling, which is left out, narrows the least direct gap by 0.66 eV, and may move the onsets by as much. A solar cell's efficiency could be far from this one."]}, "run_times": {"this_property": ["HSE06 single point with band energies (8 atoms, 45 k-points, bands at 8 k-points): 25 s on 16 vCPUs (Intel Xeon).", "r²SCAN+rVV10 single point with independent-particle optics (8 atoms, 72 k-points, 36-point k-mesh for the optics, 89 bands, k·p interpolation between the k-points): 75 s on 4 vCPUs (Intel Xeon).", "r²SCAN+rVV10 single point with independent-particle optics (8 atoms, 72 k-points, 1 k-point for the optics, 18 empty bands): 39 s on 4 vCPUs (Intel Xeon).", "Together these used 14 vCPU-minutes."]}}